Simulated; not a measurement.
{"formula": "Sr2GaO3Br", "space_group": "P4/nmm", "property": "effective masses", "method": {"name": "r²SCAN+rVV10 without spin–orbit coupling or phonons, as the bare bands' conductivity masses, averaged over each edge's carriers at 300 K", "program": "The DFT code and BoltzTraP2 26.3.1", "known_error": "In our tests against HSE06 with spin–orbit coupling, r²SCAN's mean masses were 8% off for the electrons of 12 semiconductors and 13% off for the holes of nine, which were mostly too light."}, "notes": ["A carrier's mass is the harmonic mean over directions.", "The distance to the next band is the least at one k-point, among the states within 0.1 eV of the edge.", "Values are capped at 50 mₑ. A heavier mass is only rough, and the interpolation's noise can make it far too light.", "The remaining notes are on the crystal's structure and ground state.", "The gap in r²SCAN+rVV10 is typically 20 to 30% too narrow, by our tests."], "values": {"electron_mass_mₑ": 0.39, "electron_masses_by_direction_mₑ": {"in the ab plane": 0.31, "along c": 0.82}, "electron_density_of_states_mass_mₑ": 0.41, "effective_density_of_conduction_states_at_300_K_per_cm3": 6.6e+18, "conduction_bottom_at": "Γ", "distance_to_the_next_conduction_band_eV": 0.14, "hole_mass_mₑ": 1.7, "hole_masses_by_direction_mₑ": {"in the ab plane": 1.1, "along c": "over 50"}, "hole_density_of_states_mass_mₑ": 3.3, "effective_density_of_valence_states_at_300_K_per_cm3": 1.5e+20, "valence_top_at": "M", "distance_to_the_next_valence_band_eV": 0.0}, "structure": {"origin_choice": 2, "cell": {"a": 3.88, "c": 15.373}, "sites": [["Sr", "2c", 0.25, 0.25, 0.0883], ["Sr", "2c", 0.25, 0.25, 0.321], ["Ga", "2c", 0.25, 0.25, 0.8084], ["O", "2c", 0.25, 0.25, 0.9299], ["O", "4f", 0.75, 0.25, 0.215], ["Br", "2c", 0.25, 0.25, 0.5863]], "relaxed_in": "r²SCAN+rVV10", "starting_structure": "a calculated one, made by putting other elements into a structure from the Materials Project or the Crystallography Open Database and relaxing it with the learned potential PET-OMat"}, "ground_state": {"method": "r²SCAN+rVV10", "program": "dft", "energy_above_hull_meV_per_atom": 0, "magnetic_order": "none"}, "notes_on_the_results": {"notes": ["Holes, whose edge lies at M: 1.11 mₑ in the ab plane and 16000 along c, with a harmonic mean of 1.67. Their density-of-states mass, with all bands and valleys, is 3.25 mₑ. Two bands meet at the edge, to within 5 meV."]}, "run_times": {"this_property": ["r²SCAN+rVV10 single point with band energies, 3 runs (14 atoms, 36 k-points): from 10 s (bands at 1 k-point) to 27 s (bands at 40 k-points) on 4 vCPUs (Intel Xeon), summing to 62 s.", "r²SCAN+rVV10 single point with band energies, 4 runs (14 atoms, 36 k-points): from 7 s (bands at 150 k-points) to 22 s (bands at 320 k-points) on 16 vCPUs, summing to 62 s.", "BoltzTraP2, band interpolation and Boltzmann transport (14 atoms, 6 bands, 301 irreducible k-points): 11 s on 4 vCPUs (AMD EPYC).", "Together these used 21 vCPU-minutes."]}}